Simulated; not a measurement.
{"formula": "KZrCl14", "space_group": "P1", "property": "band gap", "method": {"name": "HSE06, without phonons or spin–orbit coupling", "program": "dft", "known_error": "We have no test on such magnets, and in our tests on 44 magnetic insulators of 3d metals HSE06 missed the measured gap by 0.7 eV on average."}, "notes": ["The least direct gap is taken within one spin.", "HSE06's band edges were sought on its k-mesh, at points where the ground state's bands lie at or near their edges, and where its own levels pointed to a narrower gap. So a place that symmetry doesn't fix is usually taken from those bands, and is only rough.", "Coordinates of k are in the reciprocal axes of the conventional cell.", "The remaining notes are on the crystal's structure and ground state.", "r²SCAN+rVV10 can choose the wrong magnetic order, or give one to a crystal that really has none."], "caution": "The crystal's structure or ground state is in some doubt; see the notes after the results.", "structure": {"cell": {"a": 7.613, "b": 8.437, "c": 8.237, "alpha": 95.85, "beta": 94.45, "gamma": 115.19}, "sites": [["K", "1a", 0, 0, 0], ["Zr", "1a", 0.2827, 0.6499, 0.8202], ["Cl", "1a", -0.0213, 0.599, 0.9658], ["Cl", "1a", 0.1244, 0.9795, 0.3756], ["Cl", "1a", 0.1139, 0.5866, 0.554], ["Cl", "1a", 0.213, 0.3406, 0.8408], ["Cl", "1a", 0.3404, 0.9638, 0.8358], ["Cl", "1a", 0.3297, 0.7147, 0.1425], ["Cl", "1a", 0.433, 0.466, 0.3063], ["Cl", "1a", 0.5081, 0.2949, 0.4154], ["Cl", "1a", 0.5859, 0.9948, 0.4919], ["Cl", "1a", 0.6154, 0.7141, 0.7927], ["Cl", "1a", 0.676, 0.1476, 0.0626], ["Cl", "1a", 0.8505, 0.7776, 0.3323], ["Cl", "1a", 0.8433, 0.1361, 0.6391], ["Cl", "1a", 0.918, 0.2807, 0.2336]], "relaxed_in": "r²SCAN+rVV10", "starting_structure": "a calculated one from the Alexandria database"}, "values": {"band_gap_eV": 1.59, "gap_type": "indirect, but nearly direct", "valence_top_at": "zone-boundary point k = (0.5, −0.5, 0.5)", "conduction_bottom_at": "zone-boundary point k = (0.5, −0.5, 0)", "least_direct_gap_eV": 1.61, "least_direct_gap_at": "near k = (−0.52, 0.24, 0.46)", "sizes_of_the_largest_moments_within_atomic_spheres_μB": {"Cl": 0.42}}, "ground_state": {"method": "r²SCAN+rVV10", "program": "dft", "energy_above_hull_meV_per_atom": 82, "band_gap_eV": 0.57, "magnetic_order": "ferromagnetic", "kind_of_order_is_decided_in_this_method": false}, "notes_on_the_results": {"notes": ["Both edges belong to the minority spin.", "The remaining notes are on the crystal's structure and ground state.", "The crystal's relaxation moved far from the starting structure.", "The magnetic order is undecided, since the lowest states are too close to rank with confidence."]}, "run_times": {"this_property": ["HSE06 single point with band energies (16 atoms, 18 k-points, bands at 8 k-points, spin-polarised): 1.9 min on 16 vCPUs (Intel Xeon)."]}}